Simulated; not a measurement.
{"formula": "Ti2Ga", "space_group": "P6_3/mmc", "property": "relaxed structure and ground state", "method": {"name": "B3LYP", "program": "dft", "in_general": "The crystal is relaxed with density functional theory in a plane-wave PAW code, using B3LYP, a hybrid functional that was fitted to molecules, with a fifth of exact exchange, with spin. DFT starts from a learned potential's guess (PET-MAD or PET-OMat) where that lies near the starting structure, and from the starting structure too where the guess goes far. A few collinear magnetic orders are tried wherever a moment survives, and the relaxation keeps the starting symmetry unless such an order lowers it. All this is at 0 K, for perfectly ordered crystals, without zero-point energy, spin–orbit coupling, a Hubbard U or long-range dispersion forces. Here r²SCAN relaxes each crystal first and searches its magnetic orders. B3LYP then relaxes it again on a coarser k-mesh, and its energy is corrected to the usual mesh by the change that r²SCAN shows between the two. In HSE06, where we tested it, that leaves an error of about 2 meV per atom in an insulator, and up to 20 in a metal. Where both functionals give a crystal no moments and a gap of over 0.15 eV, and r²SCAN shows that the coarser mesh displaces its structure, that is corrected in the same way."}, "notes": ["B3LYP began from r²SCAN's result, and ran on a coarser k-mesh. Its energy is corrected to the usual mesh by the change that r²SCAN shows between the two, which in a metal leaves it uncertain by 5 to 20 meV per atom."], "caution": "Some of these results are doubtful; see the notes after them.", "structure": {"cell": {"a": 4.56, "c": 5.518}, "sites": [["Ti", "2a", 0, 0, 0], ["Ti", "2c", "1/3", "2/3", 0.25], ["Ga", "2d", "1/3", "2/3", 0.75]], "relaxed_in": "B3LYP", "starting_structure": "a measured one from the Crystallography Open Database", "before_relaxation": {"space_group": "P6_3/mmc", "cell": {"a": 4.51, "c": 5.5}, "sites": [["Ti", "2a", 0, 0, 0], ["Ti", "2c", "1/3", "2/3", 0.25], ["Ga", "2d", "1/3", "2/3", 0.75]]}}, "values": {"volume_Å3_per_atom": 16.56, "density_g_per_cm3": 5.53, "band_gap_eV": 0.0, "magnetic_order": "ferromagnetic", "net_spin_moment_μB_per_formula_unit": 0.96, "largest_atomic_spin_moment_μB": 1.31}, "measured": ["Measured at an unlisted temperature: a = 4.510 Å and c = 5.500 Å (Poroshkovaya Metallurgiya, page 90, 1983; COD 1522382). The relaxed volume is 2.6% larger."], "notes_on_the_results": {"notes": ["Relaxed Ti₂Ga: space group P6_3/mmc, 6 atoms in the primitive cell, 16.56 Å³ per atom, 5.53 g/cm³", "Neighbours: Ti1 has 8 Ti (2 at 2.76 and 6 at 2.97 Å) and 6 Ga at 2.97 Å. Ti2 has 5 Ga (3 at 2.63 and 2 at 2.76 Å) and 6 Ti at 2.97 Å. Ga has 11 Ti (3 at 2.63, 2 at 2.76 and 6 at 2.97 Å). The shortest Ga–Ga distance is 3.81 Å.", "Formation energy: −0.400 eV per atom, from hcp Ti (space group P6_3/mmc) and α-Ga (space group Cmce).", "Magnetism: ferromagnetic, with a net moment of 0.96 μB per formula unit (μ₀M = 0.225 T). The moments within atomic spheres, whose radii are about 0.4 of each atom's shortest bond and so grow with it, are Ti1 1.31 and −0.46; Ti2 0.29 μB. The opposed moments on Ti are too small to count in the order's name, and over 0.5 μB they would make it ferrimagnetic. r²SCAN searched the magnetic orders from six collinear starts, and its best with opposed spins was then relaxed in B3LYP too. In B3LYP that lies 59 meV per magnetic atom above parallel spins, give or take 120 on these k-meshes, which is too little to rank them. In r²SCAN itself, the best order with opposed spins lies 36 meV per magnetic atom above parallel spins.", "The d or f electrons can settle in several states. Started with a U on them, they end 19 meV per atom lower than from the usual start, before B3LYP moves any atom, and that state is given. The U itself isn't in the result. In a metal so small a difference may come from the coarse k-mesh, so the other state may be the lower. In a magnetic alloy or element, B3LYP has several states of the d orbitals, and one of lower symmetry may lie below this one. In our tests in HSE06 one did in four of eight such metals, by 0.04 to 0.21 eV per atom. Opposed spins can themselves lower the symmetry and reach such a state, so the difference between the two orders may be off by as much.", "This state shifts atoms by up to 0.07 Å, which is averaged out in the structure above.", "r²SCAN had relaxed the crystal to 16.12 Å³ per atom.", "Band gap (B3LYP): none, so it is a metal."], "on_the_method": {"caveats": ["The U itself isn't in the result. In a metal so small a difference may come from the coarse k-mesh, so the other state may be the lower. In a magnetic alloy or element, B3LYP has several states of the d orbitals, and one of lower symmetry may lie below this one. In our tests in HSE06 one did in four of eight such metals, by 0.04 to 0.21 eV per atom. Opposed spins can themselves lower the symmetry and reach such a state, so the difference between the two orders may be off by as much."]}}, "run_times": {"this_calculation": ["r²SCAN single point, 18 runs: from 3 s (6 atoms, 448 k-points, light settings) to 46 s (6 atoms, 1,296 k-points, spin-polarised) on 4 vCPUs (AMD EPYC), summing to 3.2 min.", "r²SCAN single point, 7 runs (spin-polarised): from 7 s (12 atoms, 224 k-points, light settings) to 66 s (24 atoms, 252 k-points) on 16 vCPUs, summing to 3.0 min.", "r²SCAN relaxation (6 atoms, 448 k-points, 5 steps): 8 s on 4 vCPUs (AMD EPYC).", "r²SCAN relaxation, 3 runs (spin-polarised): from 8 s (6 atoms, 448 k-points, 6 steps) to 38 s (24 atoms, 96 k-points, 5 steps) on 16 vCPUs (AMD EPYC), summing to 70 s.", "r²SCAN single point, 3 runs (12 atoms, spin-polarised): from 22 s (648 k-points) to 6.8 min (450 k-points) on 16 vCPUs (AMD EPYC), summing to 7.8 min.", "r²SCAN single point (12 atoms, 243 k-points, spin-polarised, light settings): 64 s on 4 vCPUs (AMD EPYC).", "r²SCAN relaxation (12 atoms, 648 k-points, spin-polarised, 4 steps): 65 s on 16 vCPUs (AMD EPYC).", "B3LYP single point, 5 runs (spin-polarised): from 2.6 min (6 atoms, 144 k-points) to 26 min (12 atoms, 72 k-points) on 16 vCPUs, summing to 54 min.", "B3LYP relaxation, 3 runs (spin-polarised, 5 steps): from 3.6 min (6 atoms, 144 k-points) to 36 min (12 atoms, 72 k-points) on 16 vCPUs (AMD EPYC), summing to 69 min.", "Together these used 36 vCPU-hours."]}}